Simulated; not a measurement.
{"formula": "C17H10BrNO3", "space_group": "P-1", "property": "orbital make-up of the electronic states", "method": {"name": "r²SCAN+rVV10, with Löwdin's projections of the states", "program": "our DFT code", "known_error": "In our tests on 61 crystals, our DFT code and VASP agreed within 0.05 eV on a centre and 1 point on a share nine times in ten, but another choice of orbitals often changes a share by 10 to 60% of itself, and typically moves a centre by 0.1 eV, or by 0.3 for an early metal's d and 0.7 for a metal's p."}, "notes": ["Our DFT code projects the states on free atoms' orbitals, made orthogonal by Löwdin's method, and our own script averages over energy, so counts and shares are approximate.", "A shell's centre is the mean energy of the middle 80% of its filled states, over all its element's atoms, and its marks are the means around their 10% and 90% points. Its count includes its share of the bonds, so a formally empty shell has one too.", "Energies are from the valence-band top, and states are counted down to −12 eV. A shell may have gaps between its marks, so its centre is a mean and needn't be a level. Weight in a distant band can pull a mark far out, and the centre too.", "The shares of the highest filled and the lowest empty state are means over any states that are degenerate with them. Those within 0.3 eV can differ, since a flatter band nearby can outweigh that state.", "The rest of the states lies in shells that aren't named, such as most elements' outer s, or in no orbital, as between the atoms.", "These states are calculated without spin–orbit coupling, which would split Br 4p.", "The remaining notes are on the crystal's structure and ground state.", "In a crystal of molecules, the gap in r²SCAN+rVV10 was typically 35 to 45% narrower than by G₀W₀ in our tests."], "caution": "Some of these results are doubtful; see the notes after them.", "values": {"filled_shells": {"C 2p": {"electrons_per_atom": 2.7, "centre_eV": -5.32, "lower_mark_eV": -10.0, "upper_mark_eV": -1.1}, "H 1s": {"electrons_per_atom": 0.7, "centre_eV": -6.06, "lower_mark_eV": -9.9, "upper_mark_eV": -3.3}, "O 2p": {"electrons_per_atom": 4.4, "centre_eV": -4.81, "lower_mark_eV": -9.2, "upper_mark_eV": -0.8}, "N 2p": {"electrons_per_atom": 3.5, "centre_eV": -3.46, "lower_mark_eV": -8.8, "upper_mark_eV": -0.6}, "Br 4p": {"electrons_per_atom": 5.0, "centre_eV": -2.66, "lower_mark_eV": -5.8, "upper_mark_eV": -1.0}}, "shares_within_0.3_eV_of_the_valence_band_top_percent": {"C 2p": 69, "O 2p": 23, "N 2p": 3, "H 1s": 3, "the rest": 1}, "shares_within_0.3_eV_of_the_conduction_band_bottom_percent": {"C 2p": 67, "O 2p": 19, "N 2p": 10, "the rest": 4}, "shares_of_the_highest_filled_state_percent": {"C 2p": 80, "O 2p": 18, "H 1s": 2, "the rest": 1}, "shares_of_the_lowest_empty_state_percent": {"C 2p": 65, "O 2p": 19, "N 2p": 12, "the rest": 4}}, "structure": {"cell": {"a": 7.357, "b": 7.705, "c": 11.877, "alpha": 97.73, "beta": 93.63, "gamma": 101.77}, "sites": [["C", "2i", -0.0015, 0.2679, 0.1046], ["C", "2i", 0.0154, 0.2515, 0.9883], ["C", "2i", 0.0957, 0.7901, 0.3581], ["C", "2i", 0.1255, 0.2457, 0.3063], ["C", "2i", 0.1258, 0.2176, 0.1794], ["C", "2i", 0.1613, 0.0963, 0.3665], ["C", "2i", 0.1662, 0.191, 0.945], ["C", "2i", 0.1813, 0.8007, 0.4661], ["C", "2i", 0.2529, 0.1259, 0.4786], ["C", "2i", 0.2649, 0.9689, 0.5288], ["C", "2i", 0.2743, 0.1539, 0.1333], ["C", "2i", 0.2973, 0.1443, 0.0179], ["C", "2i", 0.3343, 0.2992, 0.5396], ["C", "2i", 0.3582, 0.9833, 0.6392], ["C", "2i", 0.4221, 0.3059, 0.6449], ["C", "2i", 0.4039, 0.6091, 0.1877], ["C", "2i", 0.435, 0.1513, 0.6936], ["H", "2i", 0.0287, 0.6607, 0.3099], ["H", "2i", 0.0899, 0.7176, 0.069], ["H", "2i", 0.1748, 0.1758, 0.8536], ["H", "2i", 0.1818, 0.6795, 0.5028], ["H", "2i", 0.2535, 0.5796, 0.1943], ["H", "2i", 0.324, 0.4191, 0.5042], ["H", "2i", 0.3729, 0.1127, 0.1901], ["H", "2i", 0.3652, 0.864, 0.6766], ["H", "2i", 0.4152, 0.0981, 0.9841], ["H", "2i", 0.4402, 0.5474, 0.1064], ["O", "2i", 0.0979, 0.3851, 0.3571], ["O", "2i", 0.4713, 0.7994, 0.201], ["O", "2i", 0.4944, 0.546, 0.2796], ["N", "2i", 0.0892, 0.9347, 0.3078], ["Br", "2i", 0.2133, 0.6497, 0.8434]], "relaxed_in": "r²SCAN+rVV10", "starting_structure": "a measured one from the Crystallography Open Database"}, "ground_state": {"method": "r²SCAN+rVV10", "program": "our DFT code", "energy_above_hull_meV_per_atom": 320, "magnetic_order": "none"}, "notes_on_the_results": {"notes": ["What a shell has below the lowest energy that is counted, as in the 2s bands of N, O and F, is left out, so its count can be short. That limit may run through a band here, so the marks and centres of C 2p may depend on it.", "The remaining notes are on the crystal's structure and ground state.", "Its volume ends 6% smaller than in the measured structure from which it began. The calculation leaves out thermal and zero-point expansion."]}, "run_times": {"this_property": ["Our DFT code, r²SCAN+rVV10 single point with density of states (64 atoms, 48 k-points, 320-point k-mesh for the density of states): 11 min on 16 vCPUs (Intel Xeon)."]}}